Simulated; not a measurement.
{"formula": "K2Te3", "space_group": "Pnma", "property": "point defect", "of": {"defect": "Te vacancy", "site": ["Te", "4c", 0.2392, 0.25, 0.7915]}, "method": {"name": "DD-RSH-CAM supercell at one k-point, with the atoms held where r²SCAN+rVV10 left them after a search in PBEsol, and corrected for its size", "program": "VASP 6.6.1, with our DFT code for the band gap and the permittivities, and pydefect 0.10.1 for the correction", "known_error": "Seven anion vacancies' levels were 0.2 eV from measured ones on average."}, "notes": ["Charges from +2 to −2 were calculated, in a supercell of 60 atoms whose images lie 10.1 Å apart. There, at one mean-value k-point, away from Γ, VASP relaxed 14 defect structures with PBEsol, and then, with r²SCAN+rVV10, the best at each charge that the defect held. A relaxation stops, often at its first step in the second functional, once it is predicted to gain under 4 meV more in the first or 8 meV in the second, and that gain is counted. One that runs out of steps may have up to 50 meV left. The size correction (after Kumagai and Oba) uses a static permittivity of 5 to 20 by axis. Of three sites it is on the one that is lowest at a charge of 0, by 0.07 and 0.43 eV in PBEsol. Its other charges were started only there, and on another site its levels may differ.", "The exact exchange is cut off at 8.1 Å, the radius of a sphere of the supercell's volume, but the nearest images lie only 10.1 Å apart. A bond's or an ion's electrons spread over an Å or two, so they partly exchange with their own copies, which lowers the valence band, and can put a level in DD-RSH-CAM too high in the gap by perhaps 0.2 eV.", "The remaining notes are on the crystal's structure and ground state.", "Without spin–orbit coupling, a narrow gap in r²SCAN+rVV10 of a compound of Sb, Te, Hg or Tl can be too wide as well as too narrow."], "caution": "Some of these results are doubtful; see the notes after them.", "values": {"stable_charges": null, "transition_levels": null}, "structure": {"cell": {"a": 15.983, "b": 10.077, "c": 4.569}, "sites": [["K", "8d", 0.1232, 0.0296, 0.2199], ["Te", "4c", 0.0169, 0.25, 0.696], ["Te", "4c", 0.2392, 0.25, 0.7915], ["Te", "4c", 0.3767, 0.25, 0.1882]], "relaxed_in": "r²SCAN+rVV10", "starting_structure": "a measured one from the Crystallography Open Database"}, "ground_state": {"method": "r²SCAN+rVV10", "program": "our DFT code", "energy_above_hull_meV_per_atom": 0, "magnetic_order": "none"}, "notes_on_the_results": {"notes": ["VASP then ran DD-RSH-CAM on three of the defect's structures and on the perfect cell, with the atoms held. Those are the states that were stable in r²SCAN or might become so, and the hybrid hasn't tested any other charge. The valence-band top is the perfect cell's highest level, moved by r²SCAN's step from its k-point to the true top, and the gap of 1.4 eV is DD-RSH-CAM's by our DFT code. These values leave out spin–orbit coupling, which narrows the ground state's gap by 0.02 eV. DD-RSH-CAM's share of exact exchange falls from 100% at short range to 12% at long range, which is the inverse of the crystal's electronic permittivity, and is half way between at 0.4 Å.", "Its levels in DD-RSH-CAM aren't settled, since the exact exchange reaches too far for a supercell of this shape.", "Counting from the valence-band top, the study from r²SCAN+rVV10's energies, in HSE06's gap of 1.3 eV, has (0/−2) at 1.03 eV. That puts (0/−2) 0.23 eV below HSE06's conduction-band bottom.", "These further numbers aren't settled. By DD-RSH-CAM's own states, at 0, −1 and −2, (0/−2) lies 0.17 eV below the conduction-band bottom.", "The remaining notes are on the crystal's structure and ground state.", "Learned potentials relaxed some other structures of this formula and put them higher, and DFT didn't calculate them, so one may still be lower."]}, "run_times": {"this_property": ["Our DFT code, r²SCAN DFPT permittivity and Born charges with their ground state (20 atoms, 36 k-points, 312-point k-mesh for the density and further k-points of its own for the field's response): 10 min on 16 vCPUs (AMD EPYC).", "Our DFT code, RPA@r²SCAN dielectric matrix at one q-point with its ground state (20 atoms, 2 k-points, 3,070 empty bands, 100 eV screening cutoff): 1.9 min on 16 vCPUs (AMD EPYC).", "Our DFT code, DD-RSH-CAM single point (20 atoms, 20 k-points): 2.5 min on 32 vCPUs (AMD EPYC).", "Our DFT code, DD-RSH-CAM's screened stand-in single point with band energies (20 atoms, 20 k-points, bands at 4 k-points): 4.2 min on 32 vCPUs (AMD EPYC).", "Our DFT code, r²SCAN single point, 2 runs (20 atoms): 26 s (60 k-points) and 32 s (16 k-points) on 4 vCPUs.", "Our DFT code, r²SCAN single point with band energies, 2 runs (20 atoms, 36 k-points): 34 s (bands at 26 k-points) and 93 s (bands at 73 k-points) on 4 vCPUs (Intel Xeon 6975P-C).", "Our DFT code, HSE06 single point with band energies (20 atoms, 20 k-points, bands at 4 k-points): 6.3 min on 32 vCPUs (Intel Xeon).", "Our DFT code, r²SCAN single point with band energies (20 atoms, 32 k-points, bands at 4 k-points): 49 s on 4 vCPUs (Intel Xeon Platinum 8488C).", "Our DFT code, r²SCAN DFPT Γ-point phonons, permittivity and Born charges with their ground state (20 atoms, 36 k-points, 312-point k-mesh for the density and further k-points of its own for the field's response): 23 s on one H100 GPU.", "pydefect, finite-size charge corrections, 13 runs: 2 to 4 s each on 4 vCPUs (AMD EPYC), summing to 40 s.", "Its runs, timed or not, include those on the perfect crystal, and the semilocal search for the defect's structures."]}}